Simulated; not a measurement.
{"formula": "BaCu2Si", "space_group": "Cmcm", "property": "relaxed structure and formation energy", "method": {"name": "r²SCAN", "program": "dft", "known_error": "On alloys and other crystals with few anions or none in our tests, it missed measured formation enthalpies by 0.05 eV per atom and volumes by 1.5% on average. Its competing phases and elements may have used any of our builds. Put on one zero, their energies agreed within 0.13 meV per atom in nine of ten, but about one magnetic run in fifty ended in another state."}, "notes": ["A learned potential took the relaxation's first steps, and DFT finished it. No distortion of lower symmetry was looked for, except any that an order of spins or orbitals brings, so the crystal may be unstable against one.", "The hull is built from a list of measured and predicted phases of these elements, in the same method. Most of those were relaxed by a learned potential and then loosely by DFT, which in a few left the potential's cell as it was.", "In our tests the cohesive energies of 22 transition metals missed by 0.4 eV per atom on average, and a compound carries its elements' errors in proportion.", "The states at the Fermi level are averaged over about 0.1 eV.", "The formation energy is relative to bcc Ba, fcc Cu and diamond Si."], "structure": {"cell": {"a": 4.024, "b": 12.131, "c": 6.907}, "sites": [["Ba", "4c", 0, 0.0409, 0.25], ["Cu", "8f", 0, 0.3022, 0.0692], ["Si", "4c", 0, 0.7657, 0.25]], "relaxed_in": "r²SCAN", "before_relaxation": {"source": "a calculated one from the Alexandria database", "space_group": "Cmcm", "cell": {"a": 4.051, "b": 12.166, "c": 6.975}, "sites": [["Ba", "4c", 0, 0.0421, 0.25], ["Cu", "8f", 0, 0.305, 0.0683], ["Si", "4c", 0, 0.7665, 0.25]]}}, "values": {"formation_energy_eV_per_atom": -0.243, "energy_above_hull_meV_per_atom": 51, "cohesive_energy_eV_per_atom": 3.87, "band_gap_eV": 0.0, "states_at_fermi_level_per_eV_per_atom": 0.46, "unenhanced_sommerfeld_coefficient_mJ_per_K2_per_mol_of_atoms": 1.08, "density_g_per_cm3": 5.76, "volume_Å3_per_atom": 21.07, "magnetic_order": "none", "dimensions_of_bonding": 3, "is_polar": false, "nearest_neighbours_Å": {"Cu–Si": 2.35, "Ba–Si": 3.34}, "neighbours": {"Ba": "3 Si (1 at 3.34 and 2 at 3.39 Å), 10 Cu (2 at 3.41, 4 at 3.54 and 4 at 3.74 Å) and 4 Ba (2 at 3.59 and 2 at 4.02 Å)", "Cu": "3 Si (1 at 2.35 and 2 at 2.41 Å), 3 Cu (1 at 2.50 and 2 at 2.56 Å) and 5 Ba (1 at 3.41, 2 at 3.54 and 2 at 3.74 Å)", "Si": "6 Cu (2 at 2.35 and 4 at 2.41 Å) and 3 Ba (1 at 3.34 and 2 at 3.39 Å)"}, "lowest_mixture_of_other_formulas": [{"formula": "Cu", "share_of_atoms": 0.438}, {"formula": "Ba2CuSi3", "space_group": "Fddd", "share_of_atoms": 0.375, "formation_energy_eV_per_atom": -0.499, "structure_is_by_analogy": true}, {"formula": "Ba2Si", "space_group": "Pnma", "share_of_atoms": 0.188, "formation_energy_eV_per_atom": -0.448, "structure_is_from": "the Materials Project"}], "energy_above_that_mixture_meV_per_atom": 28}, "notes_on_the_results": {"notes": ["The crystal lies 51 meV per atom above another structure of this formula, one from Alexandria in space group P6_3/mmc. That structure has a formation energy of −0.295 eV per atom and 21.2 Å³ per atom, and is listed with 8 atoms in its primitive cell. On its own mesh of k-points, that structure's gap is zero in r²SCAN.", "No lower state came from starting with parallel or opposed spins."]}, "run_times": {"relaxation_and_ground_state": ["The learned potential PET-MAD, first guess at the structure, which DFT may not use (8 atoms): 11 s on 4 vCPUs (Intel Xeon).", "r²SCAN single point, 7 runs (8 atoms): from 15 s (72 k-points, spin-polarised) to 51 s (192 k-points, spin-polarised, light settings) on 4 vCPUs (Intel Xeon), summing to 3.2 min.", "r²SCAN single point, 4 runs (16 atoms, 96 k-points, spin-polarised, light settings): 7 to 19 s each on 16 vCPUs, summing to 51 s.", "r²SCAN relaxation, 2 runs (8 atoms, 6 steps): 4 s (216 k-points) and 21 s (480 k-points) on 16 vCPUs.", "r²SCAN single point with band energies (8 atoms, 300 k-points, bands at 244 k-points): 8 s on 16 vCPUs (Intel Xeon).", "Together these used 36 vCPU-minutes."]}}